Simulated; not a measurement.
{"property": "charge levels of a point defect", "host": "SiGe, ordered as zinc blende (the real alloy is random)", "formula": "SiGe", "space_group": "F-43m", "defect": "an interstitial H", "symbol": "H_i", "method": "The defects' values and the gaps are calculated by DFT, and not measured. The main ones are the hybrid HSE06's, with r²SCAN's beside them where those were obtained. The program is the DFT code, a plane-wave PAW code, at 420 eV, with one mean-value k-point in each supercell. In every functional the cell is held at r²SCAN's lattice, and the host's sites and the distances between them are r²SCAN's. At each charge r²SCAN relaxed many starts in the small cell (sites, bonds made or broken, spins and random moves), and the best of those in the main cell. HSE06 then relaxed the best few at the charges that might be stable, with further starts where a carrier might settle on one atom. In the main cell the lowest states' energies add r²SCAN's change from that k-point to a 2×2×2 mesh. Charged cells have Kumagai and Oba's correction (Phys. Rev. B 89, 195205), by our own code, with the static permittivity. Band edges are the perfect crystal's in the same functional, a hybrid's from a coarse mesh plus r²SCAN's change to a fine one, and they aren't shifted to the measured gap. As a check of the size, r²SCAN's lowest structures were relaxed again in the large cell. There is no spin–orbit coupling, dispersion term or vibrational energy. Each run's spin is collinear and fixed. Open shells with no net spin were tried only on dangling bonds in a covalent crystal, or where some moments had turned over by themselves. Holes on separate anions were mostly tried only with parallel spins, so their net spin is undecided.", "known_error": "Against 60 measured levels of pairs, most of them in Si and none a deep one in an oxide, this method's HSE06 missed by 0.09 eV on average and by at most 0.42, so close levels or spins may be in the wrong order, and 14 of the 60 came out metastable or at or beyond a band's edge. Against 18 measured binding energies HSE06 missed by 0.21 eV on average and by at most 0.74, nearly always binding too strongly. Other functionals' values weren't checked against measurements. Levels in wide-gap oxides and nitrides are probably less sure, since they move with the share of exact exchange. The large cell moved about 95% of r²SCAN's levels and bindings by 0.09 eV or less, though it tends to move a layered host's further. Searching 61 defects again, with three times the random moves, found a lower state in HSE06 for 5 of them, by 0.2 to 0.5 eV, and at 7 of 183 stable charges.", "definitions": "Each charge has the lowest sites, shape and spin that were found for it, so a level may join states on unlike sites. Levels are thermodynamic. Stable charges, structures and unlabelled values are HSE06's. A level at or just beyond an edge is of a localised state, and may lie inside the real gap, above all where HSE06's is too narrow. Another functional's values are for the same charges, from its own valence band, and may lie outside its own gap. They're left out where no such state was obtained in it, or its lowest isn't counted. A state isn't counted if a carrier has over 30% of its weight spread on the far half of the atoms, so shallow, hydrogen-like levels are missing, and such a donor or acceptor shows as charged across the gap. Nor is one in which the host breaks down at an extreme charge, by joining its anions with more holes than the parts bring or by further atoms leaving their sites, though most that have a milder charge's shape do count, as do most pairs with v_O at +2. Such states weren't searched in full. A state's energy is its cell's less the perfect cell's, with its electrons exchanged at the valence band's top and no reservoir for its atoms. Its nearest atoms are in Å from its middle. An atom's moment is the spin in its share of the cell, which can be a neighbour's dangling bond's. A small v is a vacancy.", "notes_with_values_in_HSE06_unless_they_name_another_method": [], "band_gap_eV": {"HSE06": 1.1, "r2SCAN": 0.77}, "stable_charges_in_HSE06": [1, -1], "charge_transition_levels": [{"transition": "(+1/-1)", "above_valence_band_eV": {"HSE06": 0.49, "r2SCAN": 0.29, "r2SCAN_in_the_large_cell": 0.29}, "below_conduction_band_in_HSE06_eV": 0.6}], "levels_of_metastable_charges_between": [{"transition": "(+1/0)", "above_valence_band_eV": {"HSE06": 0.8, "r2SCAN": 0.55, "r2SCAN_in_the_large_cell": 0.52}, "below_conduction_band_in_HSE06_eV": 0.3}, {"transition": "(0/-1)", "above_valence_band_eV": {"HSE06": 0.19, "r2SCAN": 0.03, "r2SCAN_in_the_large_cell": 0.06}, "below_conduction_band_in_HSE06_eV": 0.91}], "states": [{"method": "HSE06, with r²SCAN's change to the finer mesh in its energy", "charge": 1, "stable_for_fermi_levels_eV": [0.0, 0.49], "net_spin_μB": 0, "structure": "One H lies between the sites, with 1 Si at 1.56 Å and 1 Ge at 1.68 Å. Of the host's other atoms, these have drawn apart: Ge–Si from 2.40 to 3.24 Å.", "energy_eV": {"HSE06": -14.863}, "of_which_Kumagai_Oba_correction_eV": 0.099, "nearest_atoms": ["H 0.00 0.00 0.00", "Si 0.90 -0.88 -0.93", "Ge -0.97 0.99 0.94", "Ge 2.14 -2.11 0.70", "Ge -0.72 -2.11 -2.16", "Si -2.16 -0.69 2.13", "Ge 2.13 0.75 -2.15", "Si 0.72 2.18 2.13", "Si -2.16 2.18 -0.75"]}, {"method": "HSE06, with r²SCAN's change to the finer mesh in its energy", "charge": 0, "stable_for_fermi_levels_eV": null, "net_spin_μB": 1, "structure": "One H lies between the sites, with 1 Si at 1.61 Å. Its largest moments, in μB, are 0.22 on H and 0.21 on Ge.", "energy_eV": {"HSE06": -14.063}, "of_which_Kumagai_Oba_correction_eV": 0}, {"method": "HSE06, with r²SCAN's change to the finer mesh in its energy", "charge": -1, "stable_for_fermi_levels_eV": [0.49, 1.1], "net_spin_μB": 0, "structure": "One H lies between the sites, with 1 Si at 1.62 Å.", "energy_eV": {"HSE06": -13.877}, "of_which_Kumagai_Oba_correction_eV": 0.086, "nearest_atoms": ["H 0.00 0.00 0.00", "Si 0.93 -0.93 0.94", "Si -1.56 -1.23 -1.55", "Si 1.23 1.56 -1.55", "Si -1.56 1.56 1.23", "Ge -0.21 -2.68 -0.21", "Ge 2.68 0.21 -0.21", "Ge -0.21 0.21 2.68", "Ge -0.16 0.17 -2.93", "Ge -2.93 0.17 -0.16", "Ge -0.16 2.93 -0.16"]}], "search": {"charges_tried": [-3, -2, -1, 0, 1, 2, 3], "r2SCAN_relaxations_in_the_small_cell": 267, "r2SCAN_relaxations_in_the_main_cell": 17, "HSE06_relaxations": 5}, "host_crystal": {"lattice": "relaxed in r²SCAN", "primitive_cell_Å": ["2.7725 -2.7725 0.0000", "-2.7725 0.0000 -2.7724", "2.7725 2.7725 0.0000"], "atoms_Å": ["Ge 2.7725 2.7725 0.0000", "Si 1.3863 -1.3863 -1.3862"], "static_permittivity_in_r2SCAN_xx_yy_zz": [13.0, 13.0, 13.0], "supercells": {"small": {"atoms": 64, "nearest_image_Å": 11.1}, "main": {"atoms": 216, "nearest_image_Å": 16.6, "matrix": [[3, 6, 3], [3, 0, 3], [3, 0, -3]], "k_point": [0.23, -0.23, -0.25]}, "large": {"atoms": 512, "nearest_image_Å": 22.2}}}, "run_times": ["search of many r²SCAN relaxations, four at a time, in the small cell, 7 runs (65 atoms): 453 to 1,151 s each on 16 vCPUs (AMD EPYC).", "r²SCAN relaxation, in the main cell, 18 runs: 5 to 12 s each on one H100.", "HSE06 band edges, in the primitive cell (2 atoms): 12 s on 32 vCPUs (AMD EPYC).", "r²SCAN band edges, in the primitive cell, 2 runs (2 atoms): 7 to 19 s each on 32 vCPUs (AMD EPYC).", "HSE06 relaxation, in the main cell, 6 runs: 10 to 27 s each on one H100.", "r²SCAN single point, in the main cell on 2×2×2 k-points, 11 runs: 7 to 13 s each on one H100.", "r²SCAN single point, in the main cell, 5 runs: 4 to 6 s each on one H100.", "r²SCAN relaxation, in the large cell, 4 runs: 13 to 28 s each on one H100."]}